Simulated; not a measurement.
{"title": "Next cycle's ligand exchange, on α-cristobalite SiO₂(101) with 4.9 single silanols per nm²: first HfCl₄ binds at O–H and loses Cl as HCl; then H₂O replaces the grafted group's Cl with OH, releasing HCl (three times); and in this step SiH₃(NiPr₂) binds at the grafted group's O–H and loses NiPr₂ as HNiPr₂", "sort": "next cycle's ligand exchange", "process": "Steps of this sort occur in a precursor's half-cycle of atomic layer deposition. These molecules and this surface are one of many combinations that were calculated for comparison, and need not be a working process.", "equation": "Hf–O–H* + SiH₃(NiPr₂) → Hf–O–SiH₃* + HNiPr₂", "notation": "A star marks what is bound to the surface. The atoms before a grafted atom count the surface's hydrogens that its ligands have taken, and it may be bonded to more. NiPr₂ is diisopropylamido.", "surface": "α-cristobalite SiO₂(101) with 4.9 single silanols per nm², carrying the product of O–H* + HfCl₄ → O–HfCl₃* + HCl, and then of O–HfCl₃* + H₂O → O–HfCl₂(OH)* + HCl, and then of O–HfCl₂(OH)* + H₂O → O–HfCl(OH)₂* + HCl, and then of O–HfCl(OH)₂* + H₂O → O–Hf(OH)₃* + HCl. Its Hf atom is bonded to one O and one OH of the face's own", "molecules": ["HfCl₄, hafnium tetrachloride", "H₂O, water", "SiH₃(NiPr₂), (diisopropylamino)silane (DIPAS)", "HNiPr₂, diisopropylamine"], "series": [{"series": "on α-cristobalite SiO₂(101) with 4.9 single silanols per nm², at a grafted M–OH: SiH₃(NiPr₂) binds at O–H and loses NiPr₂ as HNiPr₂", "what_changes": "the hydroxide or amide that is grafted beneath", "here": "Hf(OH)₃"}], "method": {"slab": "The slab was cut from the bulk crystal, with two sheets of tetrahedra. Its lowest layers are held at the bulk's places, and their cut bonds are capped with H. Its top was annealed with the learned potential PET-MAD-S 1.6, and r²SCAN+rVV10 then chose among several forms. The cell has r²SCAN+rVV10's own lattice constants. For this record DFT relaxed all but the 40 held atoms of the slab's 118 (HfSi₃₂H₁₈O₆₇), in a periodic cell of 12.86 by 12.86 Å at 99° (1.63 nm²) that is 27.5 Å high.", "dft": "Plane-wave PAW DFT in our DFT code, with a cutoff of 540 eV (around which the plane waves fade out), the Γ point alone, Gaussian smearing of 0.01 eV and a dipole correction. Each gas is one molecule in a box, at the same cutoff. Structures were converged on r²SCAN+rVV10's own forces, to 0.03 eV/Å unless a doubt says otherwise, by our optimiser, in which a learned potential only chooses the next point. Each energy is then a single point with a search for lower electronic states, magnetic ones included. The values in HSE06-D3(BJ), rev-vdW-DF2, RPBE and ωB97M-V are such single points on r²SCAN+rVV10's structures, and not those methods' own minima or saddles. RPBE has no dispersion term, so can put a state that dispersion binds, as it does a large adsorbed molecule, far too high.", "search": "Paths were searched with the potential PET-MAD (PET-MAD-S 1.6, learned from r²SCAN without spin), with D3(BJ) added. From 6 choices of reacting atoms it relaxed 224 poses with the bonds half made, tried to climb from 32 of them to saddles, and drove the bonds from 20 other starts, and found 35 paths, repeats included. The choices were of these sorts: at an OH bonded to one Hf, with that group's own hydrogen; at an OH bonded to one Hf, whose proton is passed on by an OH bonded to one Hf; at an OH bonded to one Hf, whose proton is passed on by an OH bonded to one Hf and one Si; at an OH bonded to one Hf, whose proton is passed on by an OH bonded to one Si. A second learned potential made 184 further searches for saddles and relaxed 200 poses of the adsorbed gas. 7 of the lowest paths were then tried in DFT. The record gives one that runs downhill from the gas if there is one, and otherwise the lowest, preferring those without side reactions. Each saddle has a negative curvature in DFT, and was followed down on both sides. A lower path, or another reaction altogether, may exist. Any barrier between the gas and the path's start wasn't searched for in DFT.", "zero_point_terms": "They are harmonic, from the vibrations of 15 atoms at and around the reacting bonds, with all the others held. Each is for r²SCAN+rVV10's own states, and needn't suit a method whose value is between others. None is given for a value whose free molecule isn't wholly among those atoms.", "warnings": "The optimiser's points go through the program's interface for dynamics, which can warn of a trajectory's energy whenever the search jumps to an unrelated structure. A real change of electronic state at a given structure shows against its single point, and is then listed as a doubt."}, "known_errors": ["This sort of step missed our check against measurements. Against 4 measured apparent activation energies, of silanes with silica's OH and of water with Al–CH₃, with zero-point terms added, r²SCAN+rVV10 was off by 0.27 eV on average (31% of their mean size), and too low in 2. On the same structures the error was 0.26 eV (30%) in HSE06-D3(BJ), 0.28 eV (33%) in rev-vdW-DF2, 0.48 eV (56%) in RPBE. Of 5 differences over 0.3 eV between those cases, r²SCAN+rVV10 had the right sign in 3, and was off by 0.45 eV (55%) on average. One reference was measured in supercritical CO₂, and one is our slope through two measured rates. No barrier of a metal precursor, or on a nitride, was checked. As a rough test of energies, one molecule's ligand exchanges in r²SCAN+rVV10 released this share of a whole cycle's measured heat, which includes the film's condensation: 72% for Al₂O₃.", "In 97 random steps of this kind, searched with one potential, a second search with twice the tries found a path more than 0.1 eV lower, or one with no barrier, in 16, where barriers averaged 0.9 eV. Three slower ones hadn't ended, and neither search can find a mechanism that wasn't among its routes.", "On our structures, mostly of non-metals, VASP's single points repeated 133 of r²SCAN+rVV10's barriers to 0.008 eV on average (1% of their mean size), and 159 reaction energies to 0.012 eV (1%). A finer k-mesh moved such values by under 0.01 eV on average (under 1%), and by 0.17 eV at most.", "Energies are electronic ones, extrapolated to no smearing, with no zero-point, thermal or entropy terms and no spin–orbit coupling. They hold for this slab and coverage, and the slab's size wasn't varied for this case."], "reacting_bonds": {"site_and_mechanism": "at an OH bonded to one Hf, whose proton is passed on by an OH bonded to one Si", "bonds_to_form": ["H101–N126", "Si119–O111", "H113–O97"], "bonds_to_break": ["O97–H101", "O111–H113"], "bonds_free_to_break_or_stay": ["Si119–N126"]}, "outcome": "Two saddles were found on the path. The path's largest rise is from the path's end to the products apart.", "values": [{"quantity": "barrier", "definition": "The energy of saddle 1 less that of the adsorbed complex. It's the path's largest rise from a minimum to a later saddle. The path itself starts 0.33 eV above the latter, and no barrier between those two was calculated.", "eV": {"r²SCAN+rVV10": 0.35, "HSE06-D3(BJ)": 0.4, "rev-vdW-DF2": 0.35, "RPBE": 0.66, "ωB97M-V": 0.41}, "agreement": "The slab's 4 methods with dispersion span 0.06 eV, or 17% of r²SCAN+rVV10's value.", "zero_point_term_to_add_eV": {"r²SCAN+rVV10": -0.07}}, {"quantity": "saddle's energy from the gas", "definition": "The energy of saddle 1 less that of the reactants apart. It's negative where the saddle lies below the gas's level.", "eV": {"r²SCAN+rVV10": -0.51, "HSE06-D3(BJ)": -0.44, "rev-vdW-DF2": -0.42, "RPBE": 0.94, "ωB97M-V": -0.43}, "agreement": "The slab's 4 methods with dispersion agree on the sign, and span 0.09 eV, or 18% of r²SCAN+rVV10's value. RPBE, without dispersion, has the opposite sign to r²SCAN+rVV10."}, {"quantity": "reverse barrier", "definition": "The energy of saddle 1 less that of the path's end. It's the largest such rise on the way back from the path's end.", "eV": {"r²SCAN+rVV10": 1.02, "HSE06-D3(BJ)": 1.04, "rev-vdW-DF2": 0.97, "RPBE": 1.24, "ωB97M-V": 1.09}, "agreement": "The slab's 4 methods with dispersion span 0.12 eV, or 12% of r²SCAN+rVV10's value.", "zero_point_term_to_add_eV": {"r²SCAN+rVV10": -0.11}}, {"quantity": "largest rise", "definition": "Each method's own largest rise from one state to a later one, between the reactants and the products, among the states that it calculated. In r²SCAN+rVV10 it's from the path's end to the products apart.", "eV": {"r²SCAN+rVV10": 0.78, "HSE06-D3(BJ)": 0.75, "rev-vdW-DF2": 0.69, "RPBE": 0.94, "ωB97M-V": 0.78}, "agreement": "The slab's 4 methods with dispersion span 0.09 eV, or 12% of r²SCAN+rVV10's value."}, {"quantity": "adsorption energy", "definition": "The energy of the adsorbed complex less that of the reactants apart. It's negative where the gas binds, before it reacts. Only places near the reacting sites were searched.", "eV": {"r²SCAN+rVV10": -0.86, "HSE06-D3(BJ)": -0.85, "rev-vdW-DF2": -0.77, "RPBE": 0.28, "ωB97M-V": -0.84}, "agreement": "The slab's 4 methods with dispersion agree on the sign, and span 0.09 eV, or 10% of r²SCAN+rVV10's value. RPBE, without dispersion, has the opposite sign to r²SCAN+rVV10."}, {"quantity": "reaction energy", "definition": "The energy of the products apart less that of the reactants apart. It's negative where the step releases energy. The surface after was relaxed from this path's end, and may not be in its lowest form.", "eV": {"r²SCAN+rVV10": -0.75, "HSE06-D3(BJ)": -0.73, "rev-vdW-DF2": -0.7, "RPBE": -0.79, "ωB97M-V": -0.74}, "agreement": "The slab's 4 methods with dispersion agree on the sign, and span 0.05 eV, or 7% of r²SCAN+rVV10's value. RPBE, without dispersion, has the same sign as r²SCAN+rVV10."}, {"quantity": "reaction energy to the lowest product found", "definition": "The same equation's energy, to the lowest product of a separate search over sites and conformers, which a learned potential proposed and DFT relaxed. No path to that product was calculated. This case's series take this value. Its route or site, before it relaxed: at an OH on Hf, with the proton of a neighbour, an OH bonded to one Hf and one Si, with the protons on and beside the graft free to move. In it O104 is bonded to Si81 and Hf110; O105 is bonded to H115 and Si82; O111 is bonded to H113, Si119 and Hf110; H113 is bonded to O111; O114 is bonded to H116 and Hf110; H115 is bonded to O105; H116 is bonded to O114; O117 is bonded to H118 and Hf110; H118 is bonded to O117; Si119 is bonded to H121, H122, H120 and O111.", "eV": {"HSE06-D3(BJ)": -1.08, "rev-vdW-DF2": -1.04, "RPBE": -0.82, "ωB97M-V": -1.1}}, {"quantity": "reaction energy before anything leaves", "definition": "The energy of the path's end less that of the reactants apart.", "eV": {"r²SCAN+rVV10": -1.53, "HSE06-D3(BJ)": -1.49, "rev-vdW-DF2": -1.39, "RPBE": -0.3, "ωB97M-V": -1.52}, "agreement": "The slab's 4 methods with dispersion agree on the sign, and span 0.14 eV, or 9% of r²SCAN+rVV10's value. RPBE, without dispersion, has the same sign as r²SCAN+rVV10."}, {"quantity": "desorption energy of what leaves", "definition": "The energy of the products apart less that of the path's end. It includes the surface's relaxation afterwards, and no barrier to it was searched for.", "eV": {"r²SCAN+rVV10": 0.78, "HSE06-D3(BJ)": 0.75, "rev-vdW-DF2": 0.69, "RPBE": -0.5, "ωB97M-V": 0.78}, "agreement": "The slab's 4 methods with dispersion agree on the sign, and span 0.09 eV, or 12% of r²SCAN+rVV10's value. RPBE, without dispersion, has the opposite sign to r²SCAN+rVV10."}], "rate_constants": {"about": "log₁₀ of rates in s⁻¹ over one saddle at one site, by harmonic transition-state theory. Each takes its method's energies, and r²SCAN+rVV10's quantum vibrations of the atoms that the zero-point terms cover, with those under 50 cm⁻¹ raised to that. The spread is that of the methods with dispersion. It isn't the whole error, since tunnelling, other paths, anharmonic motion and the other atoms' entropy are left out. None is given where a barrier is too low for the theory, or from a molecule that the method binds by under 3kT. They haven't been checked against measurements, and aren't rates of growth or etching.", "tables": [{"of": "From the adsorbed complex over saddle 1. The molecule can desorb instead, so this doesn't rank gases by how readily they react. Another stretch of the step rises by more than this barrier, so the whole step can be slower.", "rates": [{"celsius": 100, "log10_per_second": {"r²SCAN+rVV10": 8.4, "HSE06-D3(BJ)": 7.6, "rev-vdW-DF2": 8.4, "RPBE": null, "ωB97M-V": 7.6}, "spread_in_decades": 0.8}, {"celsius": 200, "log10_per_second": {"r²SCAN+rVV10": 9.2, "HSE06-D3(BJ)": 8.6, "rev-vdW-DF2": 9.1, "RPBE": null, "ωB97M-V": 8.5}, "spread_in_decades": 0.7}, {"celsius": 300, "log10_per_second": {"r²SCAN+rVV10": 9.6, "HSE06-D3(BJ)": 9.1, "rev-vdW-DF2": 9.6, "RPBE": null, "ωB97M-V": 9.1}, "spread_in_decades": 0.5}, {"celsius": 400, "log10_per_second": {"r²SCAN+rVV10": 10.0, "HSE06-D3(BJ)": 9.5, "rev-vdW-DF2": 9.9, "RPBE": null, "ωB97M-V": 9.5}, "spread_in_decades": 0.5}]}, {"of": "Backwards from the path's end over saddle 1. The molecule can desorb instead, so this doesn't rank gases by how readily they react.", "rates": [{"celsius": 100, "log10_per_second": {"r²SCAN+rVV10": -0.6, "HSE06-D3(BJ)": -0.9, "rev-vdW-DF2": 0.1, "RPBE": null, "ωB97M-V": -1.5}, "spread_in_decades": 1.6}, {"celsius": 200, "log10_per_second": {"r²SCAN+rVV10": 2.0, "HSE06-D3(BJ)": 1.8, "rev-vdW-DF2": 2.6, "RPBE": null, "ωB97M-V": 1.3}, "spread_in_decades": 1.3}, {"celsius": 300, "log10_per_second": {"r²SCAN+rVV10": 3.7, "HSE06-D3(BJ)": 3.5, "rev-vdW-DF2": 4.2, "RPBE": null, "ωB97M-V": 3.1}, "spread_in_decades": 1.1}, {"celsius": 400, "log10_per_second": {"r²SCAN+rVV10": 4.9, "HSE06-D3(BJ)": 4.8, "rev-vdW-DF2": 5.3, "RPBE": null, "ωB97M-V": 4.4}, "spread_in_decades": 0.9}]}]}, "notes": ["Where two minima follow each other on the path, the saddle between them wasn't located. They can differ in conformation or in bonding.", "In the search for the lowest product the protons around the graft could move. So its bridging O usually keeps an H, with a neighbouring group having lost one instead, and the graft can gain a further bond to the surface. The equation shows neither."], "states": {"about": "All of these are r²SCAN+rVV10's, unless a key names another method. An atom's number is its place in the cell, and a bonded neighbour is any atom within about 1.3 times the sum of the covalent radii, which at a saddle can be a mere contact. Energies count from the surface before the step, with any arriving gas far away. An imaginary wavenumber is from DFT's curvature along a direction that the optimiser's model gave, so its size is a lower limit. Stiff vibrations are the harmonic ones above 1300 cm⁻¹, of the atoms around the reacting bonds alone. A slab's gap and edges are those of the whole thin slab at its k-points, surface states and underside included, so they aren't the material's own. Where a molecule has no bound empty level, its LUMO is a state of its box. The dipole is the whole cell's, and is positive where its positive end is on top.", "in_order": [{"state": "the surface before the step", "is": "a minimum", "lengths_Å": {"H113–O97": 3.05, "O97–H101": 0.98, "O111–H113": 0.96}, "stiff_vibrations_per_cm": [3383, 3838], "bonded_neighbours_Å": {"O97": "H101 0.98, Si73 1.61", "H101": "O97 0.98", "O111": "H113 0.96, Hf110 2.03", "H113": "O111 0.96"}, "bader_charges_e": {"O97": -1.51, "H101": 0.65, "O111": -1.27, "H113": 0.59}, "gap_eV": {"r²SCAN+rVV10": 6.48, "HSE06-D3(BJ)": 7.47}, "band_edges_from_the_vacuum_eV": {"r²SCAN+rVV10": {"highest_filled": -7.73, "lowest_empty": -1.25}, "HSE06-D3(BJ)": {"highest_filled": -8.62, "lowest_empty": -1.15}}, "dipole_e_Å": 0.34}, {"state": "the arriving gas", "is": "a molecule of SiC₆H₁₇N", "lengths_Å": {"Si119–N126": 1.72}, "stiff_vibrations_per_cm": [1375, 1408, 2146, 2210, 2216, 3000, 3030], "bonded_neighbours_Å": {"Si119": "H121 1.48, H122 1.48, H120 1.49, N126 1.72", "N126": "C124 1.47, C127 1.47, Si119 1.72"}, "bader_charges_e": {"Si119": 2.9, "N126": -1.54}, "homo_lumo_gap_eV": {"r²SCAN+rVV10": 4.97, "HSE06-D3(BJ)": 5.33}}, {"state": "the adsorbed complex", "is": "a minimum off the path, the lowest that was found with the gas whole, which may lie at another site", "energy_eV": -0.86, "lengths_Å": {"Si119–N126": 1.75, "N126–H118": 1.79, "Si119–H118": 2.57}, "bonded_neighbours_Å": {"H118": "O117 1.00", "Si119": "H121 1.48, H122 1.48, H120 1.49, N126 1.75", "N126": "C124 1.49, C127 1.49, Si119 1.75"}, "bader_charges_e": {"H118": 0.62, "Si119": 2.89, "N126": -1.5, "sum over the atoms from the gas": 0.07}, "gap_eV": {"r²SCAN+rVV10": 4.38, "HSE06-D3(BJ)": 5.18}, "dipole_e_Å": 0.09}, {"state": "the path's start", "is": "a minimum", "energy_eV": -0.52, "lengths_Å": {"H101–N126": 1.65, "Si119–O111": 2.89, "H113–O97": 1.83, "O97–H101": 1.04, "O111–H113": 0.97, "Si119–N126": 1.79}}, {"state": "saddle 1", "is": "a saddle", "energy_eV": -0.51, "lengths_Å": {"H101–N126": 1.39, "Si119–O111": 2.72, "H113–O97": 1.73, "O97–H101": 1.14, "O111–H113": 0.98, "Si119–N126": 1.81}, "angles_deg": {"O97–H101–N126": 173, "Si119–N126–H101": 114, "H113–O111–Si119": 95, "N126–Si119–O111": 82, "H101–O97–H113": 81, "O111–H113–O97": 162}, "imaginary_wavenumber_per_cm": 370, "bonded_neighbours_Å": {"O97": "H101 1.14, Si73 1.60", "H101": "O97 1.14", "O111": "H113 0.98, Hf110 1.95", "H113": "O111 0.98", "Si119": "H121 1.47, H122 1.47, H120 1.49, N126 1.81", "N126": "C124 1.51, C127 1.51, Si119 1.81"}, "bader_charges_e": {"O97": -1.54, "H101": 0.6, "O111": -1.3, "H113": 0.63, "Si119": 2.88, "N126": -1.42}, "gap_eV": {"r²SCAN+rVV10": 5.33, "HSE06-D3(BJ)": 6.15}, "dipole_e_Å": 0.34}, {"state": "intermediate 1", "is": "a minimum", "energy_eV": -0.71, "lengths_Å": {"H101–N126": 1.04, "Si119–O111": 1.95, "H113–O97": 1.51, "O97–H101": 1.77, "O111–H113": 1.02, "Si119–N126": 1.94}}, {"state": "saddle 2", "is": "a saddle", "energy_eV": -0.64, "lengths_Å": {"H101–N126": 1.03, "Si119–O111": 1.87, "H113–O97": 1.18, "O97–H101": 1.79, "O111–H113": 1.24, "Si119–N126": 1.96}, "angles_deg": {"O97–H101–N126": 162, "Si119–N126–H101": 108, "H113–O111–Si119": 116, "N126–Si119–O111": 86, "H101–O97–H113": 71, "O111–H113–O97": 168}, "imaginary_wavenumber_per_cm": 553, "bonded_neighbours_Å": {"O97": "H113 1.18, Si73 1.60", "H101": "N126 1.03", "O111": "H113 1.24, Si119 1.87, Hf110 2.03", "H113": "O97 1.18, O111 1.24", "Si119": "H122 1.49, H121 1.50, H120 1.52, O111 1.87, N126 1.96", "N126": "H101 1.03, C127 1.51, C124 1.52, Si119 1.96"}, "bader_charges_e": {"O97": -1.55, "H101": 0.46, "O111": -1.45, "H113": 0.65, "Si119": 2.95, "N126": -1.27}, "gap_eV": {"r²SCAN+rVV10": 4.76, "HSE06-D3(BJ)": 5.51}, "dipole_e_Å": 0.16}, {"state": "intermediate 2", "is": "a minimum", "energy_eV": -0.75, "lengths_Å": {"H101–N126": 1.02, "Si119–O111": 1.77, "H113–O97": 0.98, "O97–H101": 1.9, "O111–H113": 1.87, "Si119–N126": 2.02}}, {"state": "the path's end", "is": "a minimum", "energy_eV": -1.53, "lengths_Å": {"H101–N126": 1.02, "Si119–O111": 1.64, "H113–O97": 1.02, "O97–H101": 2.75, "O111–H113": 3.17, "Si119–N126": 3.98}, "bonded_neighbours_Å": {"O97": "H113 1.02, Si73 1.61", "H101": "N126 1.02", "O111": "Si119 1.64, Hf110 1.97", "H113": "O97 1.02", "Si119": "H120 1.48, H122 1.49, H121 1.49, O111 1.64", "N126": "H101 1.02, C127 1.48, C124 1.49"}, "bader_charges_e": {"O97": -1.53, "H101": 0.37, "O111": -1.52, "H113": 0.64, "Si119": 2.94, "N126": -1.05}, "gap_eV": {"r²SCAN+rVV10": 4.86, "HSE06-D3(BJ)": 5.73}, "dipole_e_Å": 0.26}, {"state": "the surface after the step", "is": "a minimum", "lengths_Å": {"Si119–O111": 1.62, "H113–O97": 0.96, "O111–H113": 2.95}, "stiff_vibrations_per_cm": [2135, 2212, 2217, 3757], "bonded_neighbours_Å": {"O97": "H113 0.96, Si73 1.63", "O111": "Si119 1.62, Hf110 1.98", "H113": "O97 0.96", "Si119": "H122 1.48, H121 1.48, H120 1.50, O111 1.62"}, "bader_charges_e": {"O97": -1.46, "O111": -1.53, "H113": 0.61, "Si119": 2.96}, "gap_eV": {"r²SCAN+rVV10": 6.3, "HSE06-D3(BJ)": 7.21}, "band_edges_from_the_vacuum_eV": {"r²SCAN+rVV10": {"highest_filled": -7.75, "lowest_empty": -1.45}, "HSE06-D3(BJ)": {"highest_filled": -8.51, "lowest_empty": -1.29}}, "dipole_e_Å": 0.12}, {"state": "the leaving gas", "is": "a molecule of C₆H₁₅N", "lengths_Å": {"H101–N126": 1.02}, "stiff_vibrations_per_cm": [1308, 1338, 1346, 1494, 2903, 3012, 3468], "bonded_neighbours_Å": {"H101": "N126 1.02", "N126": "H101 1.02, C124 1.46, C127 1.46"}, "bader_charges_e": {"H101": 0.33, "N126": -1.04}, "homo_lumo_gap_eV": {"r²SCAN+rVV10": 5.03, "HSE06-D3(BJ)": 5.45}}]}, "structures": {"about": "Positions in Å of the reacting groups and the atoms that hold them, with the vacuum along +z. The slab is periodic in its plane, so two bonded atoms may be printed a cell apart. The minima and saddles are r²SCAN+rVV10's.", "the path's start": "Si73 4.89 7.42 12.47; O97 4.96 8.04 13.96; H101 4.96 7.55 14.87; Hf110 2.57 11.46 15.37; O111 3.62 9.84 15.61; H113 4.01 9.27 14.92; Si119 3.68 7.64 17.47; H120 3.49 6.59 18.52; H121 2.42 7.75 16.72; H122 4.03 8.89 18.16; C123 6.75 7.12 18.29; C124 6.39 7.53 16.86; C125 6.56 9.03 16.65; N126 5.03 7.05 16.44; C127 4.93 5.55 16.33; C128 3.62 5.18 15.65; C129 6.11 4.94 15.59; H130 6.12 7.64 19.01; H131 6.64 6.05 18.45; H132 7.78 7.39 18.50; H133 7.09 7.04 16.18; H134 5.88 9.61 17.26; H135 6.41 9.28 15.60; H136 7.58 9.30 16.91; H137 4.91 5.12 17.35; H138 3.56 5.60 14.64; H139 2.75 5.54 16.21; H140 3.54 4.10 15.58; H141 7.03 4.95 16.17; H142 5.88 3.91 15.35; H143 6.30 5.46 14.65", "saddle 1": "Si73 4.89 7.43 12.48; O97 4.96 8.02 13.96; H101 4.96 7.57 15.01; Hf110 2.59 11.42 15.34; O111 3.63 9.78 15.50; H113 4.03 9.23 14.79; Si119 3.62 7.78 17.35; H120 3.47 6.74 18.41; H121 2.36 7.82 16.59; H122 3.94 9.04 18.03; C123 6.65 7.29 18.26; C124 6.36 7.66 16.81; C125 6.54 9.15 16.56; N126 5.00 7.17 16.35; C127 4.93 5.66 16.29; C128 3.63 5.26 15.60; C129 6.13 5.05 15.58; H130 6.00 7.83 18.95; H131 6.54 6.22 18.44; H132 7.68 7.57 18.50; H133 7.08 7.16 16.16; H134 5.83 9.75 17.13; H135 6.43 9.37 15.50; H136 7.55 9.43 16.86; H137 4.90 5.28 17.31; H138 3.57 5.65 14.58; H139 2.75 5.60 16.14; H140 3.57 4.17 15.55; H141 7.03 5.07 16.19; H142 5.91 4.01 15.34; H143 6.34 5.57 14.64", "saddle 2": "Si73 4.85 7.53 12.38; O97 4.88 8.35 13.75; H101 5.06 7.57 15.36; Hf110 2.69 11.24 15.31; O111 3.61 9.43 15.48; H113 4.15 8.87 14.52; Si119 3.42 8.40 17.02; H120 3.37 7.39 18.16; H121 1.97 8.22 16.67; H122 3.78 9.57 17.87; C123 6.28 7.50 18.48; C124 6.25 7.75 16.99; C125 6.59 9.20 16.64; N126 4.93 7.36 16.36; C127 4.64 5.88 16.41; C128 3.41 5.60 15.56; C129 5.83 5.04 15.93; H130 5.58 8.15 19.01; H131 6.04 6.47 18.73; H132 7.29 7.71 18.85; H133 7.00 7.12 16.50; H134 5.90 9.90 17.11; H135 6.60 9.34 15.56; H136 7.60 9.41 17.00; H137 4.41 5.65 17.45; H138 3.59 5.84 14.51; H139 2.54 6.16 15.90; H140 3.16 4.54 15.62; H141 6.66 5.05 16.63; H142 5.50 4.01 15.81; H143 6.19 5.39 14.96", "the path's end": "Si73 4.89 7.51 12.42; O97 5.00 8.33 13.80; H101 7.06 7.44 15.39; Hf110 2.49 11.69 15.36; O111 3.24 9.98 15.99; H113 5.35 8.00 14.70; Si119 2.46 8.60 16.37; H120 3.25 7.41 15.99; H121 1.14 8.54 15.68; H122 2.21 8.54 17.84; C123 5.83 8.67 18.23; C124 6.73 8.59 17.00; C125 6.75 9.94 16.30; N126 6.28 7.54 16.04; C127 6.02 6.21 16.63; C128 5.57 5.27 15.54; C129 7.23 5.64 17.37; H130 4.80 8.84 17.93; H131 5.87 7.77 18.85; H132 6.15 9.51 18.85; H133 7.75 8.35 17.34; H134 5.73 10.27 16.13; H135 7.27 9.88 15.34; H136 7.26 10.68 16.91; H137 5.20 6.34 17.34; H138 6.38 5.12 14.81; H139 4.70 5.65 15.01; H140 5.31 4.29 15.95; H141 7.56 6.27 18.19; H142 6.99 4.65 17.78; H143 8.07 5.51 16.68"}, "run_times": ["search for the lowest product with the learned potential PET-MAD and D3(BJ), 5 runs (117 to 143 atoms): 284 to 1,445 s each on 16 vCPUs (AMD EPYC, Intel Xeon).", "first guesses at the step's saddles with the learned potential PET-MAD and D3(BJ), 5 runs (117 to 143 atoms): 249 to 630 s each on 16 vCPUs (AMD EPYC, Intel Xeon).", "relaxations with a learned potential, and not DFT, 6 runs (115 to 143 atoms): 28 to 66 s each on one shared H100.", "checks of the proposed structures with the learned potential PET-MAD and D3(BJ), 6 runs (117 to 143 atoms): 30 to 390 s each on 8 vCPUs (AMD EPYC, Intel Xeon).", "r²SCAN+rVV10 relaxation in our DFT code, with the learned potential PET-MAD choosing the steps, 31 runs (112 to 143 atoms): 25 to 149 s each on 16 vCPUs (AMD EPYC, Intel Xeon).", "r²SCAN+rVV10 single point in our DFT code, with a search for lower electronic states, 37 runs (112 to 143 atoms): 40 to 278 s each on 16 vCPUs (AMD EPYC, Intel Xeon).", "r²SCAN+rVV10 relaxation of a molecule in our DFT code, with the learned potential PET-MAD choosing the steps, 5 runs (3 to 25 atoms): 12 to 56 s each on 8 vCPUs (AMD EPYC).", "r²SCAN+rVV10 single point of a molecule in our DFT code, with a search for lower electronic states, 5 runs (3 to 25 atoms): 15 to 89 s each on 8 vCPUs (AMD EPYC, Intel Xeon).", "search for the step's paths with the learned potential PET-MAD and D3(BJ) (143 atoms): 6,894 s on 16 vCPUs (AMD EPYC).", "searches for saddles and their ends with a learned potential, and not DFT, 3 runs (143 atoms): 33 to 243 s each on one shared H100.", "turning groups about their bonds, with no energies: 4 s on 4 vCPUs (AMD EPYC).", "r²SCAN+rVV10 search for saddles and their ends in our DFT code, with the learned potential PET-MAD choosing the steps, 2 runs (143 atoms): 530 to 2,602 s each on 16 vCPUs (AMD EPYC, Intel Xeon).", "relaxations with the learned potential PET-MAD and D3(BJ), 2 runs (121 atoms): 125 to 242 s each on 16 vCPUs (AMD EPYC, Intel Xeon).", "rev-vdW-DF2 single point in our DFT code, with a search for lower electronic states, 2 runs (118 to 121 atoms): 32 to 55 s each on 16 vCPUs (AMD EPYC).", "RPBE single point in our DFT code, with a search for lower electronic states, 2 runs (118 to 121 atoms): 28 to 33 s each on 16 vCPUs (AMD EPYC).", "HSE06-D3(BJ) single point in our DFT code, with a search for lower electronic states (121 atoms): 17 s on one H100.", "ωB97M-V single point in our DFT code, with a search for lower electronic states (121 atoms): 28 s on one H100.", "rev-vdW-DF2 single point of a molecule in our DFT code, with a search for lower electronic states, 2 runs (22 to 25 atoms): 30 to 54 s each on 8 vCPUs (AMD EPYC).", "RPBE single point of a molecule in our DFT code, with a search for lower electronic states, 2 runs (22 to 25 atoms): 18 to 28 s each on 8 vCPUs (AMD EPYC).", "HSE06-D3(BJ) single point of a molecule in our DFT code, with a search for lower electronic states, 2 runs (22 to 25 atoms): 13 to 14 s each on one H200.", "ωB97M-V single point of a molecule in our DFT code, with a search for lower electronic states, 2 runs (22 to 25 atoms): 16 to 18 s each on one H200.", "HSE06-D3(BJ) single point in our DFT code, with a search for lower electronic states (118 atoms): 17 s on one H200.", "ωB97M-V single point in our DFT code, with a search for lower electronic states (118 atoms): 29 s on one H200.", "rev-vdW-DF2 single points on 5 structures in our DFT code, with a search for lower electronic states (143 atoms): 457 s on 16 vCPUs (AMD EPYC).", "RPBE single points on 5 structures in our DFT code, with a search for lower electronic states (143 atoms): 256 s on 16 vCPUs (AMD EPYC).", "HSE06-D3(BJ) single points on 5 structures in our DFT code, with a search for lower electronic states (143 atoms): 91 s on one H200.", "ωB97M-V single points on 5 structures in our DFT code, with a search for lower electronic states (143 atoms): 179 s on one H200.", "r²SCAN+rVV10 force constants by finite differences in our DFT code, 6 runs (118 to 143 atoms): 390 to 1,309 s each on 16 vCPUs (AMD EPYC, Intel Xeon).", "r²SCAN+rVV10 force constants by finite differences in our DFT code, 2 runs (22 to 25 atoms): 374 to 403 s each on 8 vCPUs (AMD EPYC)."]}